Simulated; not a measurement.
{"formula": "ScHfNi4", "space_group": "F-43m", "property": "optical response and colour of a metal", "method": {"name": "r²SCAN", "program": "dft", "known_error": "In our tests on 21 metals, its reflectance near 633 nm missed the measured one by 4 percentage points in the median, but by 19 to 28 in copper, TiN and AuAl₂, and in an earlier test by 38 in VN."}, "notes": ["The spectrum is that of independent particles, without local fields or spin–orbit coupling. The free electrons' damping isn't calculated, but taken as 0.1 eV. The transitions between bands are smeared by 0.1 eV, and their lifetimes, which would smooth peaks and dips, are left out.", "A reflectance is a flat surface's at normal incidence, and the colour is that of its mirror reflection in daylight. They and ε are means over polarisations. The film is free-standing and has that mean ε, and the sunlight is AM1.5G. The sphere is far smaller than the wavelength, and a value for a range is a mean over photon energy. The dip is the lowest clear local minimum from 390 to 750 nm, and its place is only rough.", "The lowest plasmon is taken as the first energy at which ε₁ rises through zero with an ε₂ under 2, or under 5 if that zero is sharp. The strongest peak of energy loss can lie far higher. Over 8 eV ε₁ often grazes zero, so the plasmon can be many eV wide, and another zero could have counted. Its energy hasn't been tested against measurement."], "values": {"unscreened_plasma_energy_of_free_electrons_eV": 3.57, "lowest_plasmon_eV": 14.97, "interband_onset_eV": null, "reflectance_percent": {"450 nm": 56, "550 nm": 65, "633 nm": 73, "650 nm": 75}, "permittivity_at_633_nm": {"ε1": -19, "ε2": 24}, "dip_in_reflectance": {"wavelength_nm": 420, "reflectance_percent": 50}, "interband_ε2": {"0.5 eV": 88, "0.75 eV": 57, "1 eV": 36, "1.25 eV": 45, "1.5 eV": 59, "2 eV": 21, "3 eV": 13, "5 eV": 7.3}, "plasmonic_quality_−ε1/ε2_at_633_nm": 0.8, "colour_CIELAB": {"L*": 85, "a*": 2, "b*": 8, "C*": 9}, "sunlight_absorbed_by_an_opaque_piece_percent": 34, "daylight_through_a_10_nm_film_percent": 21, "absorption_of_a_small_sphere_in_water_um2_per_um3": {"400 to 700 nm": 15, "700 to 1350 nm": 2.7}, "mean_interband_ε2_from_800_to_2500_nm": 54}, "structure": {"cell": {"a": 6.851}, "sites": [["Sc", "4a", 0, 0, 0], ["Hf", "4c", 0.25, 0.25, 0.25], ["Ni", "16e", 0.6251, 0.6251, 0.6251]], "relaxed_in": "r²SCAN", "starting_structure": "a calculated one from the Alexandria database"}, "ground_state": {"method": "r²SCAN", "program": "dft", "energy_above_hull_meV_per_atom": 24, "magnetic_order": "none"}, "notes_on_the_results": {"notes": ["The mean ε₁ first rises through zero at 0.38 eV, but with an ε₂ of 84 that is too damped to count as a plasmon. The lowest zero that is sharp, or has little loss, is the plasmon at 14.97 eV.", "Up to 8 eV, the mean ε₂ of the transitions between bands has local peaks of 92 at 0.5 eV and 59 at 1.5 eV. It is already over 1 at 0.3 eV, the lowest energy that is looked at, so no onset is given. A clear window, in which it stays under 1 just above the plasmon, is looked for only where the plasmon lies under 5 eV.", "The absorption of a small sphere of it in water has no strong, clear peak between 0.5 and 5 eV, but rises to 73 μm² per μm³ by 5 eV. The sphere's plasmon needs ε₁ near −3.5 and a small ε₂."]}, "run_times": {"this_property": ["r²SCAN single point with independent-particle optics (6 atoms, 9×9×9 k-mesh, 113 bands, k·p interpolation between the k-points): 47 s on 4 vCPUs (AMD EPYC)."]}}